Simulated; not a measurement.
{"formula": "SiP2", "space_group": "Pa-3", "property": "relaxed structure and ground state", "method": {"name": "r²SCAN0", "program": "dft", "in_general": "The crystal is relaxed with density functional theory in a plane-wave PAW code, using r²SCAN0, a hybrid of r²SCAN with a quarter of exact exchange, with spin. DFT starts from a learned potential's guess (PET-MAD or PET-OMat) where that lies near the starting structure, and from the starting structure too where the guess goes far. A few collinear magnetic orders are tried wherever a moment survives, and the relaxation keeps the starting symmetry unless such an order lowers it. All this is at 0 K, for perfectly ordered crystals, without zero-point energy, spin–orbit coupling, a Hubbard U or long-range dispersion forces. Here r²SCAN relaxes each crystal first and searches its magnetic orders. r²SCAN0 then relaxes it again on a coarser k-mesh, and its energy is corrected to the usual mesh by the change that r²SCAN shows between the two. In HSE06, where we tested it, that leaves an error of about 2 meV per atom in an insulator, and up to 20 in a metal. Where both functionals give a crystal no moments and a gap of over 0.15 eV, and r²SCAN shows that the coarser mesh displaces its structure, that is corrected in the same way."}, "notes": ["r²SCAN0 began from r²SCAN's result, and ran on a coarser k-mesh. Its energy is corrected to the usual mesh by the change that r²SCAN shows between the two, which in a metal leaves it uncertain by 5 to 20 meV per atom."], "structure": {"cell": {"a": 5.688}, "sites": [["Si", "4a", 0, 0, 0], ["P", "8c", 0.3913, 0.3913, 0.3913]], "relaxed_in": "r²SCAN0", "starting_structure": "a measured one from the Crystallography Open Database", "before_relaxation": {"space_group": "Pa-3", "cell": {"a": 5.691}, "sites": [["Si", "4a", 0, 0, 0], ["P", "8c", 0.3906, 0.3906, 0.3906]]}}, "values": {"volume_Å3_per_atom": 15.33, "density_g_per_cm3": 3.25, "formation_energy_eV_per_atom": -0.139, "magnetic_order": "none"}, "measured": ["Measured at an unlisted temperature: a = 5.691 Å (Zeitschrift für Kristallographie 167, 1, 1984; COD 8104412). The relaxed volume is 0.2% smaller. In the measured cell, the relaxed fractional coordinates put every atom within 0.01 Å of its measured place."], "notes_on_the_results": {"notes": ["Relaxed SiP₂: space group Pa-3, 12 atoms in the primitive cell, 15.33 Å³ per atom, 3.25 g/cm³", "Neighbours: Si has 6 P at 2.39 Å [SiP₆ octahedron, angles 86 to 94°]. P has 1 P at 2.14 Å and 3 Si at 2.39 Å.", "Formation energy: −0.139 eV per atom, from Si (space group Fd-3m) and black P (space group Cmce; measured enthalpies start from red P or else from white P, which lies higher).", "Magnetism: no moments.", "r²SCAN had relaxed the crystal to 15.64 Å³ per atom.", "Band gap (r²SCAN0): not settled. The run ends with no gap, but an unscreened hybrid keeps a slight overlap of bands that its start had, so a gap of a few tenths of an eV isn't ruled out."]}, "run_times": {"this_calculation": ["r²SCAN single point, 6 runs (12 atoms): from 3 s (54 k-points) to 6 s (432 k-points) on 4 vCPUs (AMD EPYC), summing to 29 s.", "r²SCAN relaxation (12 atoms, 250 k-points, 5 steps): 5 s on 16 vCPUs (AMD EPYC).", "r²SCAN0 relaxation (12 atoms, 54 k-points, 4 steps): 67 s on 16 vCPUs (Intel Xeon).", "Together these used 21 vCPU-minutes."]}}